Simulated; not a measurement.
{"formula": "BiSn4Te2Se", "space_group": "P2/m", "property": "Bader charges", "method": {"name": "r²SCAN+rVV10, with Bader's analysis of the density", "program": "our DFT code", "known_error": "In our tests on over 100 crystals, our DFT code's and VASP's mean charges of an element differed by 0.01 e in the median, and by about 0.3 e at most, in perchlorates, where our DFT code's match a calculation with all the electrons."}, "notes": ["Sites are numbered by element in the order of the structure's list, and are given only where an element's atoms differ by 0.05 e or more.", "A Bader charge is not an oxidation state: in a salt it's usually smaller, and in an alloy it also counts how the atoms share the space.", "Our own script averages the atoms' charges, and gives any maximum of the density on a bond between two like atoms of a non-metal or metalloid to those atoms.", "Electrons between the atoms, as in an electride, count as an atom's unless the density has a maximum there.", "The values leave out spin–orbit coupling."], "structure": {"cell": {"a": 7.596, "b": 4.381, "c": 7.654, "beta": 109.54}, "sites": [["Bi", "1a", 0, 0, 0], ["Sn", "2m", 0.2602, 0, 0.7626], ["Sn", "2n", 0.2514, 0.5, 0.2413], ["Te", "1f", 0, 0.5, 0.5], ["Te", "1g", 0.5, 0, 0.5], ["Se", "1e", 0.5, 0.5, 0]], "relaxed_in": "r²SCAN+rVV10", "starting_structure": "a calculated one from the Alexandria database"}, "values": {"mean_charges_e": {"Bi": -0.37, "Sn": 0.63, "Te": -0.63, "Se": -0.88}, "charges_of_unlike_sites_e": {"Sn1": 0.69, "Sn2": 0.57, "Te1": -0.69, "Te2": -0.57}, "mean_basin_volumes_Å3": {"Bi": 34.1, "Sn": 25.6, "Te": 36.4, "Se": 30.8}}, "ground_state": {"method": "r²SCAN+rVV10", "program": "our DFT code", "energy_above_hull_meV_per_atom": 73, "magnetic_order": "none"}, "run_times": {"this_property": ["Our DFT code, r²SCAN+rVV10 single point with Bader charges (8 atoms, 384 k-points): 16 s on 16 vCPUs (AMD EPYC)."]}}